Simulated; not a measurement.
{"formula": "K8Bi2Se", "space_group": "Immm", "property": "refractive index and optical absorption", "method": {"name": "r²SCAN with spin–orbit coupling, by independent particles, with the shift that would give HSE06's gap without the coupling, and without excitons, local fields or phonons", "program": "dft", "known_error": "In our tests it missed 15 measured gaps of compounds of Tl, Pb or Bi by 0.4 eV on average, mostly too low, and eight refractive indices were 4% too high."}, "notes": ["Each transition is smeared by 0.1 eV, which limits how well an onset is placed.", "The remaining notes are on the crystal's structure and ground state.", "The ground state's two gaps alone don't show whether spin–orbit coupling has inverted the bands.", "Without spin–orbit coupling, the gap in r²SCAN+rVV10 of a compound of Pb, Bi or Po can be far wider than the real one, as it is in PbTe and Bi₂Te₃.", "With spin–orbit coupling a gap in r²SCAN+rVV10 is usually too narrow, unless the bands are inverted, so it needn't be nearer the real one than the gap without."], "structure": {"cell": {"a": 5.989, "b": 7.945, "c": 18.124}, "sites": [["K", "4g", 0, 0.2562, 0], ["K", "4i", 0, 0, 0.2], ["K", "8l", 0, 0.2464, 0.3592], ["Bi", "4j", 0.5, 0, 0.3242], ["Se", "2b", 0, 0.5, 0.5]], "relaxed_in": "r²SCAN+rVV10", "starting_structure": "a calculated one from the Alexandria database"}, "values": {"refractive_index_at_long_wavelengths": 2.68, "electronic_permittivity": 7.17, "refractive_index_at_589_nm": 2.79, "refractive_index_at_589_nm_by_polarisation": {"along a": 2.66, "along b": 2.87, "along c": 2.85}, "birefringence_at_long_wavelengths": 0.029, "birefringence_at_589_nm": 0.213, "abbe_number": null, "onset_of_direct_absorption_at_1_per_μm_eV": 0.59, "onset_above_band_gap_eV": 0.25, "onset_of_direct_absorption_at_10_per_μm_eV": 1.74, "direct_absorption_at_589_nm_per_μm": 23, "efficiency_of_an_ideal_solar_cell_0.5_μm_thick_by_direct_absorption_percent": 6.5}, "ground_state": {"method": "r²SCAN+rVV10", "program": "dft", "energy_above_hull_meV_per_atom": 21, "magnetic_order": "none"}, "notes_on_the_results": {"notes": ["Every transition is moved up by 0.09 eV, which without the coupling would make the least direct gap 0.72 eV, as in HSE06. The coupling narrows r²SCAN's least direct gap by 0.29 eV, to 0.34 eV, which the shift makes 0.43 eV. It narrows r²SCAN's band gap by 0.34 eV, and the same change turns the 0.69 eV in HSE06 into 0.35 eV.", "Some polarisation reaches 1 per μm at 0.53 eV, and at 0.69 eV all of them do, a spread of 0.17 eV. By axis, it is first reached at 0.53 eV along a, 0.59 eV along b and 0.69 eV along c.", "Up to 7 eV, the mean ε₂, smoothed by 0.1 eV, has peaks of 6.0 at 2.2 eV and 6.3 at 3.4 eV.", "Light of 589 nm lies above the direct gap, so the index there is the real part of a complex one, which we haven't tested and which can change fast with the wavelength. The mean index doesn't rise from 656 nm to 486, where it is 2.94 and 2.20, so it has no Abbe number.", "Sunlight (AM1.5G) offers 67.9 mA/cm² above the band gap of 0.35 eV, of which a film 500 nm thick on a mirror, with no reflection at its front, absorbs 62.7 by direct transitions. With only the radiative loss of a perfect absorber with that gap, a film's efficiency would be 6.5%.", "Without the coupling, by the same functional and shift, absorption would reach 1 per μm at 0.87 eV, which is 0.18 eV above its band gap of 0.69 eV; the spread between polarisations would be 0.31 eV; at 589 nm the absorption would be 12 per μm and the index 2.93; a film's efficiency would be 19.8%."]}, "run_times": {"this_property": ["r²SCAN single point, 2 runs (11 atoms): 15 s (24 k-points) and 34 s (96 k-points) on 4 vCPUs (Intel Xeon).", "r²SCAN single point with band energies (11 atoms, 48 k-points, bands at 78 k-points): 21 s on 16 vCPUs (Intel Xeon).", "r²SCAN single point with band energies, 2 runs (11 atoms, 48 k-points): 11 s (bands at 7 k-points) and 13 s (bands at 16 k-points) on 4 vCPUs (Intel Xeon).", "HSE06 single point with band energies (11 atoms, 48 k-points, bands at 2 k-points): 37 s on 32 vCPUs (Intel Xeon).", "r²SCAN+SOC single point with band energies (11 atoms, 48 k-points, with a search for the band edges over many further k-points): 9 s on 16 vCPUs (AMD EPYC).", "r²SCAN+SOC ground state and band symmetries (11 atoms, 6×6×6 k-mesh): 2.9 min on 16 vCPUs (Intel Xeon).", "r²SCAN+SOC single point with independent-particle optics (11 atoms, 144 k-points, 1,152-point k-mesh for the optics, 264 bands): 3.4 min on 16 vCPUs (AMD EPYC).", "r²SCAN single point with independent-particle optics (11 atoms, 144 k-points, 1,152-point k-mesh for the optics, 132 bands): 88 s on 16 vCPUs (Intel Xeon).", "r²SCAN single point with independent-particle optics (11 atoms, 72 k-points, 132 bands, k·p interpolation between the k-points): 50 s on 4 vCPUs (Intel Xeon).", "Together these used 2.6 vCPU-hours."]}}